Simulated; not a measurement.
{"formula": "PaUO5", "space_group": "C2/c", "property": "Bader charges", "method": {"name": "r²SCAN, with Bader's analysis of the density", "program": "our DFT code", "known_error": "In our tests on over 100 crystals, our DFT code's and VASP's mean charges of an element differed by 0.01 e in the median, and by about 0.3 e at most, in perchlorates, where our DFT code's match a calculation with all the electrons."}, "notes": ["Sites are numbered by element in the order of the structure's list, and are given only where an element's atoms differ by 0.05 e or more.", "A Bader charge is not an oxidation state: in a salt it's usually smaller, and in an alloy it also counts how the atoms share the space.", "Our own script averages the atoms' charges, and gives any maximum of the density on a bond between two like atoms of a non-metal or metalloid to those atoms.", "The values leave out spin–orbit coupling.", "The remaining notes are on the crystal's structure and ground state.", "Few compounds of Pa have been made, so a missing competing phase is likelier than usual.", "A partly filled 5f shell has several states in r²SCAN, and a calculation can end in one that is up to 0.1 eV per atom above the lowest, with another gap and another ranking of the magnetic orders.", "The ground state's moments on uranium are the spins alone, without the orbital moments that spin–orbit coupling brings. The real moments on uranium, and their order, may be quite different, or they may vanish.", "r²SCAN puts the filled 5f levels of uranium too high and the empty ones too low, so the real gap may be much wider than r²SCAN's, as it was by 1.5 to 2 eV in our tests of three dioxides.", "With spin–orbit coupling a gap in r²SCAN is usually too narrow, so it needn't be nearer the real one than the gap without.", "r²SCAN can choose the wrong magnetic order, or give one to a crystal that really has none."], "structure": {"cell": {"a": 9.25, "b": 6.777, "c": 7.999, "beta": 115.33}, "sites": [["Pa", "4e", 0, 0.465, 0.25], ["U", "4a", 0, 0, 0], ["O", "4e", 0, 0.1133, 0.25], ["O", "8f", 0.0085, 0.3054, 0.9615], ["O", "8f", 0.2399, 0.4738, 0.3653]], "relaxed_in": "r²SCAN", "starting_structure": "a calculated one from the Alexandria database"}, "values": {"mean_charges_e": {"Pa": 3.02, "U": 2.87, "O": -1.18}, "charges_of_unlike_sites_e": {"O1": -1.2, "O2": -1.2, "O3": -1.14}, "mean_basin_volumes_Å3": {"Pa": 16.1, "U": 15.9, "O": 16.3}}, "ground_state": {"method": "r²SCAN", "program": "our DFT code", "energy_above_hull_meV_per_atom": 11, "magnetic_order": "antiferromagnetic"}, "run_times": {"this_property": ["Our DFT code, r²SCAN single point with Bader charges (28 atoms, 96 k-points, spin-polarised): 2.2 min on 16 vCPUs (AMD EPYC)."]}}